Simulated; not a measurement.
{"property": "capture of carriers at a defect's level", "host": "hexagonal La₂O₃", "formula": "La2O3", "space_group": "P-3m1", "defect": "Cr on a site of La", "symbol": "Cr_La", "level": "(+2/+1)", "series": ["Capture at the levels of Cr_La in hexagonal La₂O₃", "Capture at the (+2/+1) level of Cr_La in hexagonal La₂O₃, alone and with a neighbouring defect", "Capture at the (+2/+1) level of defects on a site of La in hexagonal La₂O₃", "Capture at the (+2/+1) level of Cr on a cation's site, in several hosts"], "method": "Every value is calculated by DFT, and not measured, in our plane-wave PAW DFT code. Each is under its method's name: the screened hybrid HSE06; DD-r²SCAN, which is r²SCAN with a share of 1/ε∞ = 0.225 of unscreened exact exchange; the middle-range hybrid HISS; or plain r²SCAN, whose gap is too narrow. The cell has 120 sites, on r²SCAN's lattice, with one mean-value k-point and smooth cutoffs centred on 510 eV (HSE06 and HISS) and 540 eV (DD-r²SCAN and r²SCAN). Each charge's start came from a search of many sites, shapes and spins in r²SCAN and HSE06. HSE06 relaxed those starts. To find two states that a downhill path joins, one charge's structure is then given the other charge and relaxed. Each method relaxed both states at those spins, and followed each along the line through the minima, with closed shells kept unpolarised. Lower electronic states were searched for at both minima's structures, and not at the other points. The points take a looser SCF tolerance than the default, which moved a test's energy by under 0.2 meV. Where the carrier leaves its orbital on the defect, the difference of the two curves is extended as a straight line. Levels have Kumagai and Oba's correction (Phys. Rev. B 89, 195205), and count from that method's own band edges. The ions beyond the cell are added, as a second vibration that a point charge displaces, to the relaxation energies, Huang–Rhys factors, light, barriers and cross-sections. Cross-sections follow Alkauskas, Yan and Van de Walle (Phys. Rev. B 90, 075202), on each method's anharmonic curves. All take HSE06's electron–phonon coupling with the bands within 26 meV of the edge, uncorrected for the cell's charge, and a point charge's Sommerfeld factor at HSE06's harmonic mean mass. That analysis is by our own code. There is no spin–orbit coupling, dispersion term, vibrational entropy or narrowing of the gap by vibrations.", "lab_check": {"result": "This kind missed most of the marks that were set before it was compared with measurements. Only its levels passed. The figures are HSE06's, mostly for Si, Ge and GaN, and no gate oxide or silicon nitride was checked.", "levels": "Passed in HSE06 and DD-r²SCAN, and missed in the other two. 55 of 57 were found, and missed by 0.13 eV on average (10% of the gap), and by up to 0.67. DD-r²SCAN's missed by 0.13, HISS's by 0.18 and r²SCAN's by 0.28. Differences within a host missed by 0.14 eV, which is 90% of their mean size, though those over 0.2 eV had the right sign in 93% of pairs. The only three in oxides (Ga₂O₃ and ZnO) were all about 0.4 eV too shallow (34 to 71% of their depth). HSE06's gaps of GaN and AlN are 8% too narrow, and the other hybrids' 5 to 16% too wide. Oxides' gaps may be further off.", "relaxation_energies": "Missed. 20 were too large by 0.17 eV on average (53% of the measured mean), as an offset and not a factor, and the other hybrids' were larger still. In GaN about 0.07 eV of that comes from how the measured ones are defined. Changes within a host were good to 28%, and those over 0.1 eV had the right sign in 96% of pairs. Ten phonon energies were 37% too low, largely as they leave out the ions beyond the cell.", "light": "Missed. All 16 energies were too low, by 0.45 eV on average (17%; DD-r²SCAN's missed by 12% and HISS's by 11%) and by up to 1.3 in ZnO, though changes over 0.2 eV within a host all had the right sign. Ten widths in GaN were within 11% on average, but their order was unreliable.", "cross_sections": "Missed badly. 30 of 44 got a value. The 16 that release under three times their relaxation energy were off by a median factor of 10, and by up to 10⁵. The other 14 were off by a median factor of about 6,000, and by up to 10¹⁰ or more, nearly all too low, as were all 7 at attractive centres.", "barriers": "Missed. The cross-sections' own had a value for only 11, which missed by 0.02 eV on average, or as much as their size. Of the 16 classical barriers on the curves, 8 were under 0.1 eV, and the rest were 0.12 to 2.3 eV. So a high barrier or a small cross-section here doesn't show that the real capture is slow."}, "known_error": "A random sample, of 69 levels of 25 defects, was repeated in HSE06 in a cell about twice as large, at one k-point. In gaps over 2 eV the levels moved by 0.3% of the gap on average, the relaxation energies by 1.5% of their mean and the barriers by 5% of theirs. In narrower gaps those were 1.3%, 7% and 27%, the last mostly in a few cases. Cross-sections typically moved under twofold, but at worst by over 10⁵ (in Ge). By the later, fuller set of those repeats, about one in nine distances between the minima, and one in seven Huang–Rhys factors, moved by 10% or more. Searching 26 crossings in all coordinates changed their barriers by about 20% of their mean, and lowered 5 by over 0.1 eV. In a small cell, VASP's HSE06 repeated 172 sums of the two relaxation energies to 0.3% of their mean in the wider gaps, and to 0.5% in the narrower. In one more it ended in another electronic state, and was 55% higher. A barrier that rests on an extended curve is rough. Searching 47 defects again, with three times the random moves, found a state that was over 0.1 eV lower at 5 of their 154 stable charges (3%), all in oxides.", "definitions": "Q is the mass-weighted distance along the straight line from the higher charge's minimum (x = 0) to the lower's (x = 1). A charge's relaxation energy is its energy at the other's structure above its own minimum. Its phonon energy is from the cell's curvature along Q about that minimum, and its Huang–Rhys factor counts the phonons in its relaxation. A barrier on the curves is the least classical energy at which the two states meet, with the carrier at its band's edge. Tunnelling or a crossing off the line can make a real activation energy far lower, and a repulsive centre's field adds to it. Marcus's is (released − λ)²/4λ, for the mean relaxation energy λ, where the two are within twofold. A capture is inverted if it releases more than the final charge's relaxation energy. Light's energies are vertical ones, between the level and that band's edge. They're given where they lie in the gap and both charges keep the carrier on the defect, and don't show that it glows. A width is at half height, for a Gaussian. It takes one vibration along the line for all those in the cell, and so is narrower than they would give wherever soft and stiff ones both take part. A cross-section is for direct capture by many phonons alone, into one final structure, and is the coefficient over √(3kT/m), with the density-of-states mass. It leaves out capture through excited or hydrogen-like states, other vibrations, Auger capture and light, so a real one can be far larger. The carrier is taken to be in its band, though many oxides trap holes by themselves. A host's atom between the sites, with an empty site beside it, has sometimes just swung aside by about 1 Å, with its bonds whole. A small v is a vacancy.", "notes_with_values_in_HSE06_unless_they_name_another_method": ["In this host HSE06 traps a hole with no defect, about 0.29 eV from its band's edge. So a defect binds one only by as much as its level is deeper than that.", "Some of these results are doubtful; see the notes after them."], "band_gap_eV": {"HSE06": 5.24, "DD-r²SCAN": 6.03, "HISS": 5.89, "r²SCAN": 4.23}, "level_above_valence_band_eV": {"HSE06": 1.36, "DD-r²SCAN": 1.52, "HISS": 1.39, "r²SCAN": 1.03}, "distance_between_the_minima_u½Å": {"HSE06": 2.78, "DD-r²SCAN": 2.71, "HISS": 2.74, "r²SCAN": 2.63}, "longest_move_of_an_atom_Å": {"HSE06": 0.18, "DD-r²SCAN": 0.17, "HISS": 0.17, "r²SCAN": 0.16}, "part_of_each_relaxation_energy_from_ions_beyond_the_cell_eV": 0.31, "states": [{"charge": 2, "net_spin_μB": 1, "structure_in_HSE06": "One Cr lies 0.84 Å from a 7-fold site of La, with 4 O at 1.66 to 1.73 Å.", "relaxation_energy_eV": {"HSE06": 1.23, "DD-r²SCAN": 1.25, "HISS": 1.34, "r²SCAN": 1.01}, "phonon_energy_meV": {"HSE06": 32, "DD-r²SCAN": 34, "HISS": 35, "r²SCAN": 31}, "Huang_Rhys_factor": {"HSE06": 33.0, "DD-r²SCAN": 33.0, "HISS": 35.0, "r²SCAN": 28.0}}, {"charge": 1, "net_spin_μB": 2, "structure_in_HSE06": "One Cr lies 0.79 Å from a 7-fold site of La, with 4 O at 1.77 to 1.81 Å.", "relaxation_energy_eV": {"HSE06": 1.28, "DD-r²SCAN": 1.31, "HISS": 1.39, "r²SCAN": 1.13}, "phonon_energy_meV": {"HSE06": 32, "DD-r²SCAN": 34, "HISS": 35, "r²SCAN": 32}, "Huang_Rhys_factor": {"HSE06": 35.0, "DD-r²SCAN": 35.0, "HISS": 36.0, "r²SCAN": 31.0}}], "electron_capture": {"reaction": "Cr_La(+2) + e⁻ → Cr_La(+1)", "centre": "attractive", "energy_released_eV": {"HSE06": 3.88, "DD-r²SCAN": 4.52, "HISS": 4.51, "r²SCAN": 3.2}, "barrier_rests_on_an_extended_curve_in": "r²SCAN", "Marcus's_barrier_eV": {"HSE06": 1.38, "DD-r²SCAN": 2.05, "HISS": 1.81, "r²SCAN": 1.05}, "emitted_light_eV": {"HSE06": 2.6, "DD-r²SCAN": 3.21, "HISS": 3.12, "r²SCAN": 2.07}, "its_width_at_0_K_eV": {"HSE06": 0.53, "DD-r²SCAN": 0.54, "HISS": 0.56, "r²SCAN": 0.5}, "absorbed_light_that_frees_the_carrier_eV": {"HSE06": 5.11, "DD-r²SCAN": 5.77, "HISS": 5.84, "r²SCAN": 4.21}, "doubts_on_the_cross_section": "In HSE06 the capture releases over three times its relaxation energy, where one vibration gives far too little, and other routes usually take over. An attractive centre often captures much faster through its hydrogen-like states.", "direct_multiphonon_cross_section_at_300_K_cm²": {"HSE06": "under 1e-24", "DD-r²SCAN": "under 1e-24", "HISS": "under 1e-24", "r²SCAN": "under 1e-24"}, "in_HSE06": {"coupling_eV_per_u½Å": 0.014, "coupling_taken_at": "Cr_La(+2)", "Sommerfeld_factor_at_300_K": 13.0}}, "hole_capture": {"reaction": "Cr_La(+1) + h⁺ → Cr_La(+2)", "centre": "repulsive", "energy_released_eV": {"HSE06": 1.36, "DD-r²SCAN": 1.52, "HISS": 1.39, "r²SCAN": 1.03}, "barrier_rests_on_an_extended_curve_in": "HSE06 and DD-r²SCAN", "barrier_on_the_curves_eV": {"HSE06": 0.0, "DD-r²SCAN": 0.02, "HISS": 0.0, "r²SCAN": 0.0}, "Marcus's_barrier_eV": {"HSE06": 0.0, "DD-r²SCAN": 0.01, "HISS": 0.0, "r²SCAN": 0.0}, "emitted_light_eV": {"HSE06": 0.13, "DD-r²SCAN": 0.27}, "absorbed_light_that_frees_the_carrier_eV": {"HSE06": 2.64, "DD-r²SCAN": 2.82, "HISS": 2.78, "r²SCAN": 2.16}, "direct_multiphonon_cross_section_at_300_K_cm²": {"HSE06": 3e-17, "DD-r²SCAN": 2.2e-17, "HISS": 3e-17, "r²SCAN": 3.4e-17}, "its_range_among_the_hybrids_in_decades": 0.1, "in_HSE06": {"coupling_eV_per_u½Å": 0.0074, "coupling_taken_at": "Cr_La(+2)", "Sommerfeld_factor_at_300_K": 0.02, "coefficient_at_300_K_cm³_per_s": 2.3e-10, "cross_section_cm²": {"150 K": 1.1e-17, "450 K": 4.2e-17}, "its_activation_energy_near_300_K_eV": 0.03}}, "agreement_between_methods": {"the_level_lies": {"in the gap's lower half": "HSE06, DD-r²SCAN, HISS and r²SCAN"}, "the_lower_barrier_on_the_curves_is": {"the hole's": "HSE06, DD-r²SCAN, HISS and r²SCAN"}, "the_electron's_capture_is": {"inverted": "HSE06, DD-r²SCAN, HISS and r²SCAN"}, "the_hole's_capture_is": {"inverted": "HSE06, DD-r²SCAN, HISS and r²SCAN"}, "range_of_λ_among_the_hybrids_as_percent_of_its_mean": 8}, "atoms_in_HSE06": {"orbital_that_takes_the_carrier": "By Löwdin's projections at x = 0.5 and one k-point, which can make like atoms differ, it has 63% on Cr1 (mostly d), 10% on O1 (mostly p), 10% on O2 (mostly p) and 7% on O4 (mostly p), and 0% on the half of the atoms that is furthest from the defect.", "bonds_and_near_distances_that_change_most_Å_from_+2_to_+1": ["La3–O1 2.931 → 2.693", "La2–O2 2.869 → 2.675", "La5–O2 2.780 → 2.630", "La4–O1 2.771 → 2.625", "La3–O5 2.441 → 2.550", "O1–Cr1 1.662 → 1.766"], "columns": "atom | place at x = 0, in Å from the defect's middle | move to x = 1, in Å | moments at x = 0 and 1, in μB | Bader charges likewise", "nearest_atoms": ["Cr1 | 0.00 0.00 0.00 | -0.02 0.01 0.04 | 0.91 1.81 | 2.14 2.01", "O1 | -0.07 -1.63 0.33 | 0.05 -0.12 -0.12 | -0.02 0.03 | -1.10 -1.26", "O2 | 1.38 0.88 0.30 | 0.12 0.01 -0.09 | -0.02 0.03 | -1.10 -1.26", "O3 | -1.47 0.85 0.24 | -0.07 0.04 -0.03 | 0.06 0.03 | -1.17 -1.26", "O4 | 0.01 -0.01 -1.73 | -0.02 0.02 -0.04 | 0.04 0.06 | -1.19 -1.28", "La1 | -2.05 1.17 -2.44 | 0.02 -0.01 0.03 | 0.01 0.01 | 2.15 2.14", "La2 | 2.02 1.19 -2.48 | -0.03 -0.03 0.07 | 0.00 0.01 | 2.14 2.14", "La3 | -0.03 -2.35 -2.51 | 0.01 0.04 0.09 | 0.00 0.01 | 2.15 2.15", "La4 | 2.02 -3.36 0.89 | -0.05 0.03 -0.04 | 0.00 0.00 | 2.16 2.16", "La5 | 3.93 -0.07 0.90 | -0.05 0.02 -0.03 | 0.00 0.00 | 2.15 2.16", "O5 | -0.01 -4.45 -3.75 | -0.01 -0.02 -0.01 | 0.00 0.00 | -1.45 -1.46"]}, "curves_in_HSE06": {"columns": "x | Q in u½Å | the cell's energy in eV above its own minimum, of Cr_La(+2) | of Cr_La(+1). Brackets mark a point that the curve leaves out, as one charge's electrons are changing their state there or before it, and a dash one that wasn't obtained.", "points": ["-1.62 | -4.52 | 2.599 | (6.224)", "-1.19 | -3.32 | 1.400 | 4.576", "-0.78 | -2.18 | 0.602 | 3.061", "-0.38 | -1.07 | 0.143 | 1.855", "0.00 | 0.00 | 0.000 | 0.972", "0.25 | 0.70 | 0.060 | 0.547", "0.50 | 1.39 | 0.237 | 0.243", "0.75 | 2.09 | 0.526 | 0.061", "1.00 | 2.78 | (0.918) | 0.000", "1.38 | 3.84 | (1.536) | 0.139", "1.79 | 4.98 | – | 0.598", "2.21 | 6.15 | – | 1.397", "2.65 | 7.39 | – | 2.594"]}, "host_crystal": {"primitive_cell_Å": ["3.9352 0.0000 0.0000", "-1.9676 3.4080 0.0000", "0.0000 0.0000 6.1270"], "supercell_matrix": [[2, 4, 0], [2, -2, 0], [-1, -2, -2]], "nearest_image_Å": 13.6, "means_over_directions_in_r²SCAN": {"optical_permittivity": 4.45, "static_permittivity": 26.2, "mean_longitudinal_optical_phonon_meV": 64}, "masses_of_one_band_and_valley_in_HSE06": {"electron": {"density_of_states": 1.0, "harmonic_mean": 1.0}, "hole": {"density_of_states": 2.3, "harmonic_mean": 1.9}}}, "notes_on_the_results": {"notes_with_values_in_HSE06_unless_they_name_another_method": ["In HSE06 the carrier changes its orbital on the defect between the minima. The curves keep to one orbital, so barriers beyond that change are less sure."]}, "run_times": ["HSE06 relaxation and search for lower electronic states in our DFT code, 3 runs (120 atoms): 33 to 39 s each on one H100.", "HSE06 in our DFT code: both charges' relaxations, the points of both curves, and the searches for lower electronic states (120 atoms): 290 s on one H100.", "HSE06 relaxation of the perfect supercell, and band edges in the primitive cell, in our DFT code (120 atoms): 19 s on one H200.", "HSE06 electron–phonon couplings with the band edges in our DFT code (120 atoms): 253 s on one H100.", "DD-r²SCAN in our DFT code: both charges' relaxations, the points of both curves, and the searches for lower electronic states (120 atoms): 348 s on one H100.", "DD-r²SCAN relaxation of the perfect supercell, and band edges in the primitive cell, in our DFT code (120 atoms): 19 s on one H200.", "HISS in our DFT code: both charges' relaxations, the points of both curves, and the searches for lower electronic states (120 atoms): 370 s on one H100.", "HISS relaxation of the perfect supercell, and band edges in the primitive cell, in our DFT code (120 atoms): 31 s on one H200.", "r²SCAN in our DFT code: both charges' relaxations, the points of both curves, and the searches for lower electronic states (120 atoms): 1,403 s on 32 vCPUs (AMD EPYC).", "r²SCAN relaxation of the perfect supercell, and band edges in the primitive cell, in our DFT code (120 atoms): 18 s on 32 vCPUs (AMD EPYC)."]}